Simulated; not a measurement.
{"formula": "K2LaAcO4", "space_group": "P2/m", "property": "refractive index and optical absorption", "method": {"name": "r²SCAN by independent particles, moved to HSE06's gap, without excitons, local fields, phonons or spin–orbit coupling", "program": "dft", "known_error": "In our tests on 54 crystals with direct gaps over 1.2 eV, it missed the refractive index measured below the gap by 3% on average, while Abbe numbers were about a quarter too high, and absorption near the edge was often only half the measured."}, "notes": ["r²SCAN misplaces the f levels of La, so the transitions from or to them are unreliable.", "Coordinates of k are in the reciprocal axes of the conventional cell.", "The remaining notes are on the crystal's structure and ground state.", "The gap in r²SCAN is typically 20 to 30% too narrow, by our tests.", "With spin–orbit coupling a gap in r²SCAN is usually too narrow, so it needn't be nearer the real one than the gap without."], "caution": "Some of these results are doubtful; see the notes after them.", "values": {"refractive_index_at_long_wavelengths": 1.83, "electronic_permittivity": 3.35, "refractive_index_at_589_nm": 1.86, "refractive_index_at_589_nm_by_polarisation": {"perpendicular to the ab plane": 1.8, "along b": 1.89, "along a": 1.89}, "birefringence_at_long_wavelengths": 0.083, "birefringence_at_589_nm": 0.091, "abbe_number": 36, "onset_of_direct_absorption_at_1_per_μm_eV": 5.09, "onset_above_band_gap_eV": 0.28, "onset_of_direct_absorption_at_10_per_μm_eV": 5.55, "direct_absorption_at_589_nm_per_μm": 0, "efficiency_of_an_ideal_solar_cell_0.5_μm_thick_by_direct_absorption_percent": 0.0}, "structure": {"cell": {"a": 6.56, "b": 3.785, "c": 6.614, "beta": 109.29}, "sites": [["K", "1a", 0, 0, 0], ["K", "1e", 0.5, 0.5, 0], ["La", "1f", 0, 0.5, 0.5], ["Ac", "1g", 0.5, 0, 0.5], ["O", "2m", 0.2252, 0, 0.6943], ["O", "2n", 0.2606, 0.5, 0.3035]], "relaxed_in": "r²SCAN", "starting_structure": "a calculated one from the Alexandria database"}, "ground_state": {"method": "r²SCAN", "program": "dft", "energy_above_hull_meV_per_atom": 5, "magnetic_order": "none"}, "notes_on_the_results": {"notes": ["Every transition is moved up by 0.92 eV, which makes the least direct gap 4.94 eV, as in HSE06. The band gap in HSE06 is 4.80 eV, and without phonons nothing is absorbed between the two.", "The transition across r²SCAN's least direct gap, at the zone-boundary point k = (0.5, 0.5, −0.5), is weak: its Kane energy 2|p|²/m is 0.37 eV, as a mean over polarisations. That is summed over the 2 transitions within about 0.03 eV of the lowest. The first transition at that point whose mean Kane energy is 1 eV or more lies 0.53 eV higher.", "Some polarisation reaches 1 per μm at 5.01 eV, and at 5.39 eV all of them do, a spread of 0.38 eV. The first polarisation lies along a and the last perpendicular to the ab plane, 89° apart.", "Up to 12 eV, the mean ε₂, smoothed by 0.1 eV, has peaks of 3.9 at 7.8 eV, 3.4 at 9.3 eV and 4.4 at 10.3 eV.", "Spin–orbit coupling, which is left out, narrows the least direct gap by 0.22 eV, and may move the onsets by as much.", "The onsets share the error of HSE06's gap. In our tests on crystals other than halides to which it gave 4 to 6 eV, HSE06 missed 14 measured band gaps by 0.4 eV on average, nearly always too narrow, and 28 edges of absorption by as much, either way."]}, "run_times": {"this_property": ["HSE06 single point with band energies (8 atoms, 45 k-points, bands at 7 k-points): 9 s on 16 vCPUs (AMD EPYC).", "r²SCAN single point with independent-particle optics, 2 runs (8 atoms, 120 k-points): 16 s (1 k-point for the optics, 41 empty bands) and 3.5 min (55 empty bands, k·p interpolation between the k-points) on 4 vCPUs (Intel Xeon).", "Together these used 17 vCPU-minutes."]}}